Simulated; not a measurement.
{"subject": "Segregation of Ti to the coincidence interface of Cu(111) with two sheets of graphene", "series": ["Guests at the coincidence interface of Cu(111) with two sheets of graphene, in which the guest changes", "Ti at the interfaces of Cu (fcc), in which the other material or the faces that meet changes"], "method": "Plane-wave PAW r²SCAN+rVV10, at a cutoff of 450 eV, with no spin–orbit coupling, zero-point energy or entropy. The periodic cell has 136 sites and one guest for every 0.66 nm² of the interface, 8.7 Å from its images. Its size is fixed, and its second interface, whose atoms are held, is 15.5 Å away across the Cu. The learned potential PET-MAD proposed forms at the interface from 23 starts. r²SCAN+rVV10 relaxed 8 of those forms, mostly the likeliest to be lowest. The perfect crystal, in a cell of 108 sites, was searched likewise. The starts had the guest both on sites and in holes, and an atom that it replaces goes to the perfect crystal. A guest beside a vacancy wasn't tried, and a large one may lie lower there. Nor was it tried on the sites of the C or inside that, where it may lie lower. Relaxations ran to 0.015 eV/Å, looser than the program's default, on 6 k-points with a Gaussian smearing of 0.25 eV. Each energy is a single point on 36 k-points, at a smearing of 0.15 eV, with a search for lower electronic states, extrapolated to no smearing. In those the program solves a few k-points and interpolates to the rest, which isn't its default, and the search's trials take a coarser mesh. The other cells' meshes are about as dense. The other methods are such single points on r²SCAN+rVV10's lowest structures, scaled to their own volume of Cu: rev-vdW-DF2 (390 eV, lengths × 1.0138) and RPBE+D4 (390 eV, lengths × 0.998). Neighbours are an element's atoms up to 1.25 times as far as its nearest. A segregation energy is a form's energy less that of the guest's lowest form in the perfect crystal, so a negative one means that the interface binds it. Whether the guest would dissolve or precipitate isn't tested.", "known_errors": "In our tests on 6 cases at interfaces, twice the area moved the lowest segregation energy by 0.04 eV on average (8% of the mean size, and at most 0.11 eV), and the change in the work of separation by 0.07 eV on average (8% of the mean size, and at most 0.18 eV). Harder searches on other potentials found a form over 0.05 eV lower, in the bulk or at the interface, in none of 20 random cases, and on the faces in 4 of 20. None of those tests had a compound wire or SiO2. ", "lab_check": "Too few measurements could be compared to pass or fail our segregation energies at interfaces. Against the only one, a loosely measured enthalpy at Al's interface with Al₂O₃, r²SCAN bound the guest too weakly, by 57% of the measured size.", "clean_interface": {"method": "r²SCAN+rVV10", "surface_cells_of_wire_and_partner": [12, 13], "angle_between_their_shortest_lattice_vectors_deg": 16.1, "wire_strain_percent": 0, "partner_principal_strains_percent": [-1.5, -1.5], "wire_thickness_A": 15.5, "partner_thickness_A": 6.6, "wire_atoms_in_a_full_layer": 12, "wire_atoms_added_at_the_interface": 0, "wires_outer_layers": [{"atoms": 12, "spacing_from_the_partners_first_layer_A": 3.26}], "pairs_across_the_interface": {"Cu-C": {"shortest_A": 3.28}}, "work_of_separation_J_m2": 0.49, "work_of_parting_one_layer_within_the_wire_J_m2": 3.25, "found_by": "learned potentials' searches over translations and the number of the wire's atoms, with the lowest forms relaxed in r²SCAN+rVV10. The orientation and termination were chosen, and the interface was kept sharp."}, "doubts": ["Some of these results are doubtful; see the notes after them."], "in_the_perfect_crystal": [{"form": "in place of Cu", "r²SCAN+rVV10": {"site_without_the_guest": {"neighbours": "12 Cu at a mean 2.52 Å", "Voronoi_volume_A3": 11.3}, "guest_to_neighbours_A": {"Cu": [2.56, 2.56, 2.56, 2.56, 2.56, 2.56, 2.56, 2.56, 2.56, 2.56, 2.56, 2.56]}, "guest_Voronoi_volume_A3": 11.9, "largest_move_of_the_host_A": 0.04, "guest_Bader_charge_e": 1.39, "guest_Hirshfeld_moment_muB": 0.0}, "rev-vdW-DF2": {"guest_Hirshfeld_moment_muB": 0.0}, "RPBE+D4": {"guest_Hirshfeld_moment_muB": 0.0}}], "at_the_interface": [{"form": "in place of Cu, 0.7 Å from the plane", "such_places_per_nm2": 4.56, "r²SCAN+rVV10": {"site_without_the_guest": {"neighbours": "9 Cu at a mean 2.51 Å and 8 C at a mean 3.70 Å", "Voronoi_volume_A3": 14.2}, "guest_off_that_site_A": 0.97, "guest_to_neighbours_A": {"C": [2.54, 2.54, 2.57, 2.57, 2.59, 2.59], "Cu": [2.66, 2.67, 2.68, 2.69, 2.69, 2.7, 3.23, 3.24, 3.25]}, "guest_Voronoi_volume_A3": 14.1, "largest_move_of_the_host_A": 0.29, "guest_Bader_charge_e": 1.33, "guest_Hirshfeld_moment_muB": 0.93, "segregation_energy_eV": -0.13}, "rev-vdW-DF2": {"guest_Hirshfeld_moment_muB": 0.0}, "RPBE+D4": {"guest_Hirshfeld_moment_muB": 0.0}}, {"form": "in place of Cu, 3.7 Å from the plane", "such_places_per_nm2": 4.56, "r²SCAN+rVV10": {"site_without_the_guest": {"neighbours": "12 Cu at a mean 2.51 Å", "Voronoi_volume_A3": 11.2}, "guest_to_neighbours_A": {"Cu": [2.52, 2.52, 2.52, 2.55, 2.55, 2.55, 2.55, 2.55, 2.55, 2.62, 2.62, 2.62]}, "guest_Voronoi_volume_A3": 11.9, "largest_move_of_the_host_A": 0.13, "guest_Bader_charge_e": 1.39, "guest_Hirshfeld_moment_muB": 0.0, "segregation_energy_eV": 0.0}}, {"form": "in place of Cu, 3.7 Å from the plane", "such_places_per_nm2": 4.56, "r²SCAN+rVV10": {"site_without_the_guest": {"neighbours": "12 Cu at a mean 2.51 Å", "Voronoi_volume_A3": 11.2}, "guest_to_neighbours_A": {"Cu": [2.52, 2.52, 2.52, 2.55, 2.55, 2.55, 2.55, 2.55, 2.55, 2.62, 2.62, 2.62]}, "guest_Voronoi_volume_A3": 11.9, "largest_move_of_the_host_A": 0.13, "guest_Bader_charge_e": 1.39, "guest_Hirshfeld_moment_muB": 0.0, "segregation_energy_eV": 0.0}}, {"form": "in place of Cu, 3.7 Å from the plane (the tightest site)", "such_places_per_nm2": 4.56, "r²SCAN+rVV10": {"site_without_the_guest": {"neighbours": "12 Cu at a mean 2.51 Å", "Voronoi_volume_A3": 11.2}, "guest_to_neighbours_A": {"Cu": [2.52, 2.52, 2.52, 2.55, 2.55, 2.55, 2.55, 2.55, 2.55, 2.62, 2.62, 2.62]}, "guest_Voronoi_volume_A3": 11.9, "largest_move_of_the_host_A": 0.13, "guest_Bader_charge_e": 1.39, "guest_Hirshfeld_moment_muB": 0.0, "segregation_energy_eV": 0.0}}, {"form": "in place of Cu, 3.7 Å from the plane", "such_places_per_nm2": 4.56, "r²SCAN+rVV10": {"site_without_the_guest": {"neighbours": "12 Cu at a mean 2.51 Å", "Voronoi_volume_A3": 11.2}, "guest_to_neighbours_A": {"Cu": [2.52, 2.52, 2.52, 2.55, 2.55, 2.55, 2.55, 2.55, 2.55, 2.62, 2.62, 2.62]}, "guest_Voronoi_volume_A3": 11.9, "largest_move_of_the_host_A": 0.13, "guest_Bader_charge_e": 1.39, "guest_Hirshfeld_moment_muB": 0.0, "segregation_energy_eV": 0.01}}], "lowest_form": {"segregation_energy_eV": {"r²SCAN+rVV10": -0.13, "rev-vdW-DF2": 0.04, "RPBE+D4": -0.19}, "agreement": "In r²SCAN+rVV10 and RPBE+D4 the interface binds the guest. In rev-vdW-DF2 the value is within 0.05 eV of zero. They span 0.23 eV, or 121% of the largest."}, "cohesion": {"method": "The cell is parted between its two materials by 13 Å of vacuum, with a dipole correction, and relaxed. The change in the work of separation is the guest's energy on the faces less that in its lowest form at the interface (Rice and Wang's measure), so a positive one strengthens it and a negative one embrittles it. This is ideal brittle parting, with no plasticity, and it matters only as far as the guest gathers there. r²SCAN+rVV10 relaxed 3 of the potential's forms on the faces. The two materials stay joined at the cell's second interface.", "lab_check": "This sort missed its lab check, of the sign of a guest's effect on adhesion. With the guest in the lowest form that counted on either face, r²SCAN (in some cases r²SCAN+rVV10) had the right sign in 12 of 13 cases where it lowers a measured adhesion, and in 6 of 11 where it raises one (3 of 11 before we found values on oxides' faces unsound, and stopped counting them). With the guest kept on the wire's face those were 9 of 13 and 9 of 11. Most of the measurements are loose, and a bare face can be far more reactive than a real one.", "doubts": ["Some of these results are doubtful; see the notes after them."], "with_the_guest_on_the_face_of_the_wire": {"form": "in place of Cu, 1.9 Å beneath the outermost plane of the face of Cu", "r²SCAN+rVV10": {"site_without_the_guest": {"neighbours": "12 Cu at a mean 2.51 Å", "Voronoi_volume_A3": 11.2}, "guest_to_neighbours_A": {"Cu": [2.52, 2.52, 2.52, 2.55, 2.55, 2.55, 2.55, 2.55, 2.55, 2.62, 2.63, 2.63]}, "guest_Voronoi_volume_A3": 11.9, "largest_move_of_the_host_A": 0.15, "guest_Bader_charge_e": 1.4, "guest_Hirshfeld_moment_muB": 0.0, "change_in_work_function_eV": -0.01, "segregation_energy_eV": -0.02}, "rev-vdW-DF2": {"guest_Hirshfeld_moment_muB": 0.0}, "RPBE+D4": {"guest_Hirshfeld_moment_muB": 0.0}, "change_in_work_of_separation_eV_per_guest": {"r²SCAN+rVV10": 0.11, "rev-vdW-DF2": -0.06, "RPBE+D4": 0.01}, "at_this_coverage": {"r²SCAN+rVV10": {"J_m2": 0.03, "percent_of_the_clean_work": 5.5}}, "agreement": "The methods disagree on the sign. In rev-vdW-DF2 it lowers the work of separation of the interface. In r²SCAN+rVV10 it raises the work of separation of the interface. In RPBE+D4 the value is within 0.05 eV of zero. They span 0.17 eV, or 155% of the largest.", "on_another_form": "In RPBE+D4 the change is that of another of r²SCAN+rVV10's forms there, which lies lower in that method."}, "with_the_guest_on_the_face_of_the_other_material": {"form": "added, 1.9 Å beyond the outermost plane of the face of C", "r²SCAN+rVV10": {"guest_to_neighbours_A": {"C": [2.37, 2.37, 2.37, 2.38, 2.38, 2.38]}, "largest_move_of_the_host_A": 0.17, "guest_Bader_charge_e": 0.73, "guest_Hirshfeld_moment_muB": 2.74, "change_in_work_function_eV": -0.51, "segregation_energy_eV": 3.4}, "rev-vdW-DF2": {"guest_Hirshfeld_moment_muB": 2.65}, "RPBE+D4": {"guest_Hirshfeld_moment_muB": 2.65}, "change_in_work_of_separation_eV_per_guest": {"r²SCAN+rVV10": 3.53, "rev-vdW-DF2": 3.61, "RPBE+D4": 3.64}, "at_this_coverage": {"r²SCAN+rVV10": {"J_m2": 0.86, "percent_of_the_clean_work": 175.3}}, "agreement": "The methods agree on the sign. In r²SCAN+rVV10, rev-vdW-DF2 and RPBE+D4 it raises the work of this parting, which isn't the easiest. They span 0.11 eV, or 3% of the largest."}, "notes_on_the_results": {"doubts": ["In RPBE+D4, on the faces, the program questioned a state or an energy (dispersion_reference_change)."]}}, "structure": {"about": "The lowest form at the interface, relaxed in r²SCAN+rVV10, in Å, from the guest outwards. The interface is normal to z.", "cell": [[7.552, 4.36, 0.0], [-7.552, 4.36, 0.0], [0.0, 0.0, 22.1]], "atoms": "Ti 0.00 0.00 0.00; C -0.35 -1.29 2.15; C -1.32 -0.28 2.15; C 1.02 -0.96 2.15; C -0.93 1.06 2.14; C 1.41 0.39 2.14; C 0.44 1.40 2.14; Cu 1.23 2.17 -0.93; Cu 2.50 -0.02 -0.94; Cu -1.28 2.16 -0.93; Cu 1.25 -2.19 -0.93; Cu -2.53 -0.03 -0.93; Cu -1.27 -2.19 -0.93; Cu 1.21 0.69 -2.91; Cu -1.26 0.69 -2.91; Cu -0.02 -1.45 -2.91; C -0.73 -2.64 2.24; C -2.67 -0.62 2.23; C 1.99 -1.97 2.24; C -1.90 2.07 2.22; C 2.76 0.72 2.22; C 0.82 2.74 2.22; Cu -0.03 2.88 -2.97; Cu 2.50 -1.48 -2.97; Cu -2.54 -1.48 -2.97; C -2.09 -2.97 2.28; C -3.05 -1.96 2.27; C 0.24 -3.64 2.28; C -3.64 0.39 2.27; C 1.59 -3.30 2.28; C -3.25 1.73 2.27; C 3.34 -1.63 2.27; C -1.50 3.41 2.27; C 3.73 -0.28 2.27; C -0.15 3.74 2.27; C 3.14 2.07 2.27; C 2.18 3.07 2.27; Cu 3.75 2.16 -0.95; Cu -0.02 4.35 -0.95; Cu -3.79 2.16 -0.95; Cu 2.49 2.88 -2.98; Cu 3.75 0.70 -2.98; Cu -2.54 2.88 -2.98; Cu -3.79 0.70 -2.97; Cu 5.02 -0.02 -0.96; Cu -5.05 -0.02 -0.95; Cu -0.03 1.41 -5.00; Cu 1.22 -0.76 -5.00; Cu -1.29 -0.76 -5.00; C -4.99 0.05 2.29; C 5.08 0.05 2.29; C 0.23 0.21 5.62; C -1.13 -0.12 5.61; Cu 2.47 1.41 -5.01; Cu -2.54 1.41 -5.01; C 1.19 -0.79 5.62; Cu -0.03 -2.93 -5.01; C 0.61 1.55 5.61; C -1.52 -1.47 5.61; C -2.10 0.88 5.61; C 0.81 -2.14 5.62; C -0.55 -2.47 5.61; C -0.35 2.56 5.61; C 2.55 -0.46 5.62; C 1.97 1.89 5.61; C -1.71 2.22 5.61; Cu 1.22 3.60 -5.02; Cu 3.74 -0.76 -5.02; Cu -1.29 3.60 -5.02; Cu -3.81 -0.76 -5.02; C 2.94 0.88 5.61; C -2.87 -1.80 5.60; C -3.45 0.55 5.60; C 1.78 -3.14 5.61; C 3.52 -1.47 5.61; C -3.84 -0.79 5.60; C 0.03 3.90 5.61; C -0.94 -3.81 5.61; Cu 6.27 0.71 -2.98; Cu -6.32 0.71 -2.98; Cu -0.04 -0.04 -7.07; C 4.29 1.22 5.61; Cu 5.00 1.42 -5.02; Cu -5.07 1.42 -5.02; C -4.42 1.55 5.61; Cu 1.22 2.14 -7.07; Cu 2.48 -0.04 -7.07; Cu -1.30 2.14 -7.07; Cu 1.22 -2.22 -7.07; Cu -2.55 -0.04 -7.07; C 4.87 -1.13 5.61; Cu -1.30 -2.22 -7.07; C 5.26 0.21 5.61; C -5.20 -1.13 5.60; Cu 3.73 2.14 -7.08; Cu -0.04 4.32 -7.08; Cu -3.81 2.14 -7.08; C -6.16 -0.12 5.61; Cu 5.00 -0.04 -7.08; Cu -5.07 -0.04 -7.08; Cu -0.06 -0.07 8.87; Cu 1.20 2.11 8.87; Cu 2.45 -0.07 8.87; Cu -1.32 2.11 8.87; Cu 1.19 -2.25 8.87; Cu 1.21 0.68 -9.13; Cu -2.58 -0.07 8.88; Cu -1.30 0.68 -9.13; Cu -1.32 -2.25 8.87; Cu -0.05 -1.50 -9.13; Cu -0.05 2.86 -9.13; Cu 2.47 -1.50 -9.13; Cu -2.56 -1.50 -9.13; Cu 3.71 2.11 8.88; Cu -0.06 4.29 8.87; Cu 2.47 2.86 -9.13; Cu 3.73 0.68 -9.13; Cu -3.84 2.11 8.87; Cu -2.56 2.86 -9.13; Cu -3.82 0.68 -9.13; Cu 4.97 -0.07 8.87; Cu -5.10 -0.07 8.88; Cu -0.06 1.39 10.91; Cu 1.20 -0.79 10.91; Cu -1.32 -0.79 10.92; Cu 6.25 0.68 -9.13; Cu -6.34 0.68 -9.13; Cu 2.46 1.39 10.91; Cu -2.57 1.39 10.91; Cu -0.06 -2.97 10.91; Cu 1.20 3.57 10.91; Cu 3.72 -0.79 10.91; Cu -1.32 3.57 10.91; Cu -3.83 -0.79 10.92; Cu 4.98 1.39 10.91; Cu -5.09 1.39 10.91"}, "notes_on_the_results": {"doubts": ["In RPBE+D4, at the interface, the program questioned a state or an energy (dispersion_reference_change)."]}, "run_times": ["r²SCAN+rVV10 stresses of the perfect crystal, for its lattice, in the DFT code (1 atoms): 5 s on 16 vCPUs (AMD EPYC).", "relaxations with the learned potential PET-MAD, which propose the guest's sites, 3 runs (108 to 136 atoms): 104 to 158 s each on 16 vCPUs (AMD EPYC).", "r²SCAN+rVV10 relaxation, 19 runs (108 to 136 atoms): 95 to 7,388 s each on 8 vCPUs (AMD EPYC, AMD EPYC 9755, Intel Xeon).", "r²SCAN+rVV10 single point, with a search for lower electronic states, in the DFT code, 4 runs (108 to 136 atoms): 357 to 854 s each on 16 vCPUs (AMD EPYC, Intel Xeon).", "rev-vdW-DF2 stresses of the perfect crystal, for its lattice, in the DFT code (1 atoms): 6 s on 16 vCPUs (AMD EPYC).", "rev-vdW-DF2 single point, with a search for lower electronic states, in the DFT code, 2 runs (108 atoms): 392 to 1,118 s each on 8 vCPUs (AMD EPYC, Intel Xeon).", "RPBE+D4 stresses of the perfect crystal, for its lattice, in the DFT code (1 atoms): 6 s on 16 vCPUs (AMD EPYC).", "RPBE+D4 single point, with a search for lower electronic states, in the DFT code, 2 runs (108 atoms): 452 to 561 s each on 8 vCPUs (AMD EPYC).", "r²SCAN+rVV10 single point, with a search for lower electronic states, in the DFT code, 8 runs (136 to 137 atoms): 31 to 142 s each on one H100.", "rev-vdW-DF2 single point, with a search for lower electronic states, in the DFT code, 4 runs (136 to 137 atoms): 27 to 41 s each on one H100.", "rev-vdW-DF2 single point, with a search for lower electronic states, in the DFT code (136 atoms): 227 s on 16 vCPUs (AMD EPYC).", "RPBE+D4 single point, with a search for lower electronic states, in the DFT code, 4 runs (136 to 137 atoms): 25 to 38 s each on one H100.", "RPBE+D4 single point, with a search for lower electronic states, in the DFT code (136 atoms): 257 s on 16 vCPUs (AMD EPYC).", "r²SCAN+rVV10 relaxation, 3 runs (136 to 137 atoms): 22 to 54 s each on one H100.", "rev-vdW-DF2 single point, with a search for lower electronic states, in the DFT code (136 atoms): 24 s on one H200.", "RPBE+D4 single point, with a search for lower electronic states, in the DFT code (136 atoms): 29 s on one H200."]}